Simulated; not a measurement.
{"formula": "MgMn4O8", "space_group": "Pc", "property": "Bader charges", "method": {"name": "r²SCAN+U (U = 1.7 eV on Mn), with Bader's analysis of the density", "program": "our DFT code", "known_error": "In our tests on over 100 crystals, our DFT code's and VASP's mean charges of an element differed by 0.01 e in the median, and by about 0.3 e at most, in perchlorates, where our DFT code's match a calculation with all the electrons."}, "notes": ["Sites are numbered by element in the order of the structure's list, and are given only where an element's atoms differ by 0.05 e or more.", "A Bader charge is not an oxidation state: in a salt it's usually smaller, and in an alloy it also counts how the atoms share the space.", "Our own script averages the atoms' charges, and gives any maximum of the density on a bond between two like atoms of a non-metal or metalloid to those atoms.", "The remaining notes are on the crystal's structure and ground state.", "In our tests on oxides, the gap in r²SCAN with a U missed measured ones by 0.5 eV on average, and was about as often too wide as too narrow.", "r²SCAN+U can choose the wrong magnetic order, or give one to a crystal that really has none."], "caution": "The crystal's structure or ground state is in some doubt; see the notes after the results.", "values": {"mean_charges_e": {"Mg": 1.76, "Mn": 1.9, "O": -1.17}, "charges_of_unlike_sites_e": {"Mn1": 1.81, "Mn2": 1.98, "Mn3": 1.99, "Mn4": 1.82, "O1": -1.09, "O2": -1.28, "O3": -1.07, "O4": -1.02, "O5": -1.31, "O6": -1.04, "O7": -1.28, "O8": -1.26}, "mean_basin_volumes_Å3": {"Mg": 5.4, "Mn": 7.4, "O": 13.5}}, "structure": {"cell": {"a": 5.952, "b": 5.969, "c": 9.996, "beta": 126.25}, "sites": [["Mg", "2a", 0, 0.2465, 0], ["Mn", "2a", 0.1433, 0.244, 0.3782], ["Mn", "2a", 0.6355, 0.0067, 0.1176], ["Mn", "2a", 0.6363, 0.2344, 0.3779], ["Mn", "2a", 0.6335, 0.4865, 0.6274], ["O", "2a", 0.4109, 0.4445, 0.39], ["O", "2a", 0.4128, 0.2291, 0.1361], ["O", "2a", 0.4198, 0.23, 0.6122], ["O", "2a", 0.4334, 0.0071, 0.3902], ["O", "2a", 0.8483, 0.4769, 0.3656], ["O", "2a", 0.8538, 0.2083, 0.6079], ["O", "2a", 0.8646, 0.2581, 0.1386], ["O", "2a", 0.8724, 0.0269, 0.3602]], "relaxed_in": "r²SCAN+U (U = 1.7 eV on Mn)", "starting_structure": "a calculated one from the Alexandria database"}, "ground_state": {"method": "r²SCAN+U", "program": "our DFT code", "energy_above_hull_meV_per_atom": 61, "magnetic_order": "ferrimagnetic", "kind_of_order_is_decided_in_this_method": false}, "notes_on_the_results": {"notes": ["The remaining notes are on the crystal's structure and ground state.", "Another structure of this formula, one from the Materials Project in space group R-3m, lies 10 meV per atom below the crystal.", "The magnetic order is undecided, since the lowest states are too close to rank with confidence.", "The gap depends on the order: in r²SCAN+U and on the same k-points, another state, with opposed spins and no net moment, has a gap that is 0.39 eV wider.", "In its magnetic order, a distortion shifts atoms by up to 0.01 Å, which is averaged out in the structure that is given."]}, "run_times": {"this_property": ["Our DFT code, r²SCAN+U single point with Bader charges (26 atoms, 160 k-points, spin-polarised): 2.5 min on 16 vCPUs (AMD EPYC)."]}}